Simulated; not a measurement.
{"what": "the W 4f and Se 3d XPS lines at a defect", "defect": "a vacancy of Se", "place": "1.6 Å into the monolayer WSe₂ from interface 2, monolayer WSe₂ over amorphous HfO₂", "stack": "amorphous HfO₂ on monolayer WSe₂", "model": "The clean cell has 210 atoms and is 13.2 × 11.4 Å in the plane. It repeats 6 Å of monolayer WSe₂ and 14 Å of amorphous HfO₂, with no vacuum. The periodic stack alternates unstrained monolayer WSe₂ with amorphous HfO₂, whose outermost O atoms are 12 Å apart, across van der Waals gaps. Two Se atoms have weak bonds, of 3.2 and 3.3 Å, to exposed Hf. The oxide's faces have 2.7 hydroxyl groups per nm². The oxide was melted and quenched alone, between flat walls, on the learned potential NEP89, and then annealed on the learned potential PET-MAD, while a restraint kept the film from polarising along the normal. This one was chosen from 8 that r²SCAN+rVV10 relaxed, by their energies, gaps, built-in fields and odd coordinations. r²SCAN+rVV10 aged it by keeping whichever of 126 local disturbances lowered it, and relaxed its atoms and its period. It is one model of many possible local structures.", "method": "XPS binding energies by ΔSCF in VASP 6.6.1, with plane waves to 420 eV and PAW potentials, in the screened hybrid HSE06, the meta-GGA r²SCAN and the GGA PBEsol, each self-consistent. A binding energy is the total energy with one core electron taken from one atom, less the ground state's, with the atoms held. The valence electrons relax about the hole. The hole is spherical and has no spin, and the other core electrons are frozen, so there are no multiplets, spin–orbit splittings, satellites or widths. The structures were relaxed beforehand in our DFT code's HSE06 with D3(BJ). The runs have the one k-point (¼, ¼, ¼). The electron leaves the cell, and the hole's periodic images are removed by this study's own solution of Komsa and Pasquarello's model, with the layers' calculated optical permittivities. That leaves a lone hole at its nearest interface, with the thick layer on each side going on for ever, and with any layer of under 8.5 Å between them as it is. No layer has free carriers. That model has 0.9 Å of vacuum on each side of the monolayer, which best fitted the calculated potential about holes in such stacks. The defect has the lowest form that a search found near its site, from starts that were built by rule or proposed by learned potentials. It's named as it was built, and its bonds show what it became. Only a few of the added and near atoms have a hole. Most near ones were picked for a bond to an added atom or for the largest change of their potential in our DFT code, so they aren't typical. Each charge has the spin that a search for lower electronic states found in our DFT code, and keeps it with the hole. Of the charges that stayed at the defect, those given are up to three that HSE06 has lowest as the Fermi level crosses the gap of monolayer WSe₂, with the one at its top, and the neutral one of a bare O vacancy. None under −4 was tried, and those over +4 only for some impurities and added protons. The defect's own images are removed by that model too, with static permittivities, and its cell is lined up with the clean stack at the far atoms. The PAW files are H, Hf_sv_GW, O, Se_GW and W_sv_GW. VASP's warning from BRMIX comes once, as a charged cell's run starts from neutral atoms' densities, and is harmless there. Where mixing didn't settle, a run went on by direct minimisation, and any error from FEXCP is that first try's.", "known_errors": "Against measurements, this study's HSE06 values (r²SCAN's at metals) were off on average by 0.32 eV (28.4%) in 55 shifts of atoms at interfaces or defects (with the right sign in 50 of the 51 of 0.3 eV or more), 0.33 eV (12.1%) in 16 shifts between layers (with the right sign in 16 of the 16 of 0.3 eV or more) and 0.42 eV (42% of a typical shift of 1 eV) in 38 lines counted from another element's or from a metal's Fermi level. Our marks are 25% with nine right signs in ten for each of the first two groups, and 0.5 eV for the third. By those, the first misses. Without GeO₂'s values, whose miss led us to change Ge's PAW file, the first group was 0.29 eV (26.6%) off, and the first misses. 49 more measured values have no calculated one. A measured peak's assignment to a bonding is itself often inferred, and some were measured on another shell, as Ga's and Ge's 3d. Of the shifts in the first two groups, W's 3 were 0.08 eV (22%) off, too small. As a test of the frozen core, HSE06's shifts between gas molecules were set against all-electron ΔSCF in PySCF: W 4f was, in one shift, 0.20 eV (5%) too large; Se 3d was, in one shift, 0.06 eV (2%) too small. In r²SCAN, a cell of twice the area moved six shifts in three clean stacks by up to 0.04 eV (4% of a shift of 1 eV), and a 4 × 4 mesh of k-points by up to 0.01. A shift between two layers includes this model's interface dipole. Its error can only be judged from the band offsets, which have the functional's own error too. Over this study's defects the size checks average 0.02, 0.03 and 0.07 eV at charges 0, ±1 and ±2 (about 9, 3 and 6% of the initial-state changes), though far-reaching forms have none. At ±3 and ±4, where few have one, the correction for the defect's images averages 0.4 eV (25%). No higher charge has one, so those are the least sure. ", "notes": ["The Fermi levels given are this cell's. With the changes of HSE06's energies in a cell of twice the area, another charge is the lowest over 1% of the gap, and charge −2 is never the lowest.", "An unpaired electron splits the lines of the atoms that it lies on, and the values are of the mean."], "conventions": "A shift is positive where the binding energy is higher, and counts from a layer's mean line in the clean stack: W 4f and Se 3d from that of the monolayer WSe₂. A mean line is that of the layer's regular inner atoms, with their mean initial state and the mean screening of up to three of them. A shift's initial-state part is that of the core's Kohn–Sham level in the ground state, and its final-state part is the rest, which comes from how the hole is screened. Each binding energy is calculated as a difference from the same line in a gas, and put on an absolute scale by the measured W 4f₇/₂ at 37.92 eV in W(CO)₆ (as given in Chen, Lawrence Berkeley Laboratory preprint LBL-11443, 1980). A shift uses no measured value. The valence edge of monolayer WSe₂ is the lone sheet's, at the layer's middle in the clean stack, in each functional's own bands, and a crystal's includes spin–orbit coupling. Its distance from this cell's last filled level is our DFT code's, with r²SCAN's for PBEsol. A measurement from the Fermi level is higher by that level's height over the edge. An IAO charge is an atom's charge in our DFT code's intrinsic atomic orbitals, in HSE06, without the hole. Atoms keep their numbers in the clean stack. A depth counts from the plane that divides two layers, which an interface's own atoms can lie on either side of. Interface 1 is monolayer WSe₂ under amorphous HfO₂. Interface 2 is monolayer WSe₂ over amorphous HfO₂. Added atoms follow the last. A change is an atom's binding energy with the defect, less its own in the clean stack. Places in Å count from the defect's centre, with z across the layers. A size check is what a cell of twice the area, relaxed again, would add to a line's initial-state part, going by the potential at that atom in our DFT code's HSE06. The values don't include it.", "mean_lines_of_the_clean_stack": [{"line": "W 4f", "layer": "monolayer WSe₂", "inner_atoms": 16, "of_which_a_hole_counts_in_the_mean": 1, "shift_eV": "the zero", "W 4f₇/₂ binding energy from the valence edge of monolayer WSe₂, eV": {"HSE06": 31.66, "r²SCAN": 31.52, "PBEsol": 31.54}, "standard_deviation_of_their_initial_state_shifts_in_PBEsol_eV": 0.06, "slope_of_the_layer's_initial_state_shifts_along_z_in_PBEsol_eV_per_nm": 0.05, "part of the line that is screening by the other layers, in the continuum model, eV": 0.11}, {"line": "Se 3d", "layer": "monolayer WSe₂", "inner_atoms": 30, "of_which_a_hole_counts_in_the_mean": 1, "shift_eV": "the zero", "Se 3d binding energy from the valence edge of monolayer WSe₂, less that of gaseous H₂Se from the vacuum, eV": {"HSE06": -8.44, "r²SCAN": -8.36, "PBEsol": -8.11}, "standard_deviation_of_their_initial_state_shifts_in_PBEsol_eV": 0.1, "slope_of_the_layer's_initial_state_shifts_along_z_in_PBEsol_eV_per_nm": 0.05, "part of the line that is screening by the other layers, in the continuum model, eV": 0.13}], "the_same_atoms_in_the_clean_stack": [{"atom": "W48", "place": "3.2 Å into the monolayer WSe₂ from interface 2", "bonds_angstrom": {"Se16": 2.516, "Se47": 2.52, "Se43": 2.523, "Se44": 2.524, "Se46": 2.525, "Se15": 2.526}, "iao_charge": 0.32, "W 4f shift, eV": {"HSE06": -0.04, "r²SCAN": -0.04, "PBEsol": -0.03}, "parts_of_PBEsol's_shift_eV": {"initial_state": -0.04, "final_state": 0.01}}, {"atom": "Se43", "place": "1.6 Å into the monolayer WSe₂ from interface 1", "bonds_angstrom": {"W12": 2.521, "W48": 2.523, "W42": 2.526}, "bond_angles_degrees": [81, 81, 81], "iao_charge": -0.14, "Se 3d shift, eV": {"HSE06": -0.05, "r²SCAN": -0.05, "PBEsol": -0.05}, "parts_of_PBEsol's_shift_eV": {"initial_state": -0.04, "final_state": -0.01}}], "with_the_defect": [{"charge": "0", "net_spin_moment_mu_B": 0, "Fermi levels at which our DFT code's HSE06 has it lowest of the charges that stayed at the defect, in eV over the valence edge of monolayer WSe₂ where that layer comes nearest, in a gap of 1.75 eV": [0.0, 1.2], "place": "1.6 Å into the monolayer WSe₂ from interface 2", "atoms_with_a_hole": [{"atom": "W48", "which": "2.5 Å from the defect's centre", "place": "3.2 Å into the monolayer WSe₂ from interface 1", "bonds_angstrom": {"Se43": 2.494, "Se46": 2.516, "Se15": 2.517, "Se16": 2.52, "Se47": 2.526, "W42": 3.077, "W12": 3.079}, "iao_charge": 0.32, "W 4f shift, eV": {"HSE06": 0.0, "r²SCAN": -0.02, "PBEsol": -0.03}, "parts_of_PBEsol's_shift_eV": {"initial_state": 0.01, "final_state": -0.04}, "change_eV": {"HSE06": 0.04, "r²SCAN": 0.02, "PBEsol": 0.01}, "parts_of_PBEsol's_change_eV": {"initial_state": 0.05, "final_state": -0.04}}, {"atom": "Se43", "which": "3.5 Å from the defect's centre", "place": "1.4 Å into the monolayer WSe₂ from interface 1", "bonds_angstrom": {"W12": 2.493, "W48": 2.494, "W42": 2.496}, "bond_angles_degrees": [75, 76, 76], "iao_charge": -0.12, "Se 3d shift, eV": {"HSE06": -0.14, "r²SCAN": -0.14, "PBEsol": -0.13}, "parts_of_PBEsol's_shift_eV": {"initial_state": -0.13, "final_state": 0.0}, "change_eV": {"HSE06": -0.09, "r²SCAN": -0.09, "PBEsol": -0.09}, "parts_of_PBEsol's_change_eV": {"initial_state": -0.09, "final_state": 0.0}}], "near_atoms_angstrom": {"W12": [1.49, -0.84, 1.72], "W42": [-1.55, -0.84, 1.68], "W48": [-0.03, 1.83, 1.73], "O190": [-0.69, 0.98, -2.73], "Se14": [3.14, 0.05, 0.05], "Se5": [1.57, -2.73, 0.03], "Se34": [-1.59, -2.72, 0.0], "Se37": [-3.21, 0.06, -0.02], "Se16": [1.57, 2.83, 0.05], "Se47": [-1.6, 2.84, 0.02], "Se43": [-0.05, 0.04, 3.46], "O119": [2.05, 0.2, -2.82], "Hf67": [0.41, -0.29, -3.77], "W41": [-0.03, -3.73, 1.68], "W26": [3.23, 1.94, 1.7], "W45": [-3.28, 1.95, 1.64], "O104": [-0.07, -2.32, -3.53]}, "PBEsol's initial-state changes of the near atoms' lines, with no hole, eV": {"W12 4f": 0.07, "W42 4f": 0.05, "W48 4f": 0.05, "O190 1s": -0.05, "Se14 3d": 0.0, "Se5 3d": 0.01, "Se34 3d": 0.0, "Se37 3d": -0.03, "Se16 3d": 0.0, "Se47 3d": 0.0, "Se43 3d": -0.09, "O119 1s": -0.02, "Hf67 4f": -0.04, "W41 4f": 0.04, "W26 4f": 0.04, "W45 4f": 0.03, "O104 1s": 0.0}}, {"charge": "−1", "net_spin_moment_mu_B": 1, "hirshfeld_spins_in_dft's_HSE06": {"W12": 0.15, "W42": 0.12, "W48": 0.57}, "Fermi levels at which our DFT code's HSE06 has it lowest of the charges that stayed at the defect, in eV over the valence edge of monolayer WSe₂ where that layer comes nearest, in a gap of 1.75 eV": [1.21, 1.73], "place": "1.6 Å into the monolayer WSe₂ from interface 2", "atoms_with_a_hole": [{"atom": "W48", "which": "2.6 Å from the defect's centre", "place": "3.1 Å into the monolayer WSe₂ from interface 1", "bonds_angstrom": {"Se43": 2.5, "Se46": 2.504, "Se15": 2.508, "Se16": 2.519, "Se47": 2.522}, "iao_charge": 0.28, "W 4f shift, eV": {"HSE06": -0.76, "r²SCAN": -0.73, "PBEsol": -0.68}, "parts_of_PBEsol's_shift_eV": {"initial_state": -0.65, "final_state": -0.03}, "change_eV": {"HSE06": -0.73, "r²SCAN": -0.7, "PBEsol": -0.65}, "parts_of_PBEsol's_change_eV": {"initial_state": -0.61, "final_state": -0.04}, "size_check_eV": -0.02}, {"atom": "Se43", "which": "3.5 Å from the defect's centre", "place": "1.4 Å into the monolayer WSe₂ from interface 1", "bonds_angstrom": {"W12": 2.497, "W42": 2.499, "W48": 2.5}, "bond_angles_degrees": [72, 79, 79], "iao_charge": -0.15, "Se 3d shift, eV": {"HSE06": -0.56, "r²SCAN": -0.54, "PBEsol": -0.51}, "parts_of_PBEsol's_shift_eV": {"initial_state": -0.56, "final_state": 0.05}, "change_eV": {"HSE06": -0.51, "r²SCAN": -0.49, "PBEsol": -0.46}, "parts_of_PBEsol's_change_eV": {"initial_state": -0.52, "final_state": 0.06}, "size_check_eV": 0.01}], "near_atoms_angstrom": {"W42": [-1.5, -0.91, 1.66], "W12": [1.44, -0.92, 1.72], "W48": [-0.04, 1.9, 1.78], "O190": [-0.68, 0.98, -2.75], "Se14": [3.11, 0.02, 0.06], "Se5": [1.55, -2.77, 0.02], "Se34": [-1.57, -2.77, -0.02], "Se37": [-3.19, 0.04, -0.02], "Se16": [1.56, 2.83, 0.06], "Se47": [-1.59, 2.84, 0.03], "Se43": [-0.05, 0.05, 3.46], "O119": [2.05, 0.2, -2.83], "Hf67": [0.42, -0.29, -3.78], "W41": [-0.03, -3.77, 1.69], "W26": [3.23, 1.94, 1.7], "W45": [-3.28, 1.95, 1.63], "O104": [-0.07, -2.31, -3.53]}, "PBEsol's initial-state changes of the near atoms' lines, with no hole, eV": {"W42 4f": -0.44, "W12 4f": -0.43, "W48 4f": -0.61, "O190 1s": -0.09, "Se14 3d": -0.34, "Se5 3d": -0.29, "Se34 3d": -0.29, "Se37 3d": -0.34, "Se16 3d": -0.31, "Se47 3d": -0.32, "Se43 3d": -0.52, "O119 1s": -0.09, "Hf67 4f": -0.11, "W41 4f": -0.27, "W26 4f": -0.25, "W45 4f": -0.26, "O104 1s": -0.06}}, {"charge": "−2", "net_spin_moment_mu_B": 0, "Fermi levels at which our DFT code's HSE06 has it lowest of the charges that stayed at the defect, in eV over the valence edge of monolayer WSe₂ where that layer comes nearest, in a gap of 1.75 eV": [1.73, 1.75], "place": "1.6 Å into the monolayer WSe₂ from interface 2", "broken_bonds_angstrom": {"Hf54–O148": 3.01, "Hf65–O178": 3.03}, "atoms_with_a_hole": [{"atom": "W48", "which": "2.6 Å from the defect's centre", "place": "3.1 Å into the monolayer WSe₂ from interface 1", "bonds_angstrom": {"Se46": 2.477, "Se43": 2.492, "Se15": 2.513, "Se47": 2.515, "Se16": 2.531, "W42": 3.139}, "iao_charge": 0.2, "W 4f shift, eV": {"HSE06": -1.41, "r²SCAN": -1.32, "PBEsol": -1.23}, "parts_of_PBEsol's_shift_eV": {"initial_state": -1.18, "final_state": -0.05}, "change_eV": {"HSE06": -1.37, "r²SCAN": -1.29, "PBEsol": -1.19}, "parts_of_PBEsol's_change_eV": {"initial_state": -1.14, "final_state": -0.05}}, {"atom": "Se43", "which": "3.5 Å from the defect's centre", "place": "1.4 Å into the monolayer WSe₂ from interface 1", "bonds_angstrom": {"W48": 2.492, "W42": 2.505, "W12": 2.507}, "bond_angles_degrees": [68, 78, 82], "iao_charge": -0.19, "Se 3d shift, eV": {"HSE06": -0.98, "r²SCAN": -0.94, "PBEsol": -0.89}, "parts_of_PBEsol's_shift_eV": {"initial_state": -0.97, "final_state": 0.08}, "change_eV": {"HSE06": -0.92, "r²SCAN": -0.89, "PBEsol": -0.84}, "parts_of_PBEsol's_change_eV": {"initial_state": -0.93, "final_state": 0.09}}], "near_atoms_angstrom": {"W42": [-1.43, -0.94, 1.62], "W12": [1.38, -1.0, 1.72], "W48": [-0.12, 1.9, 1.82], "Se14": [3.06, 0.0, 0.09], "O190": [-0.61, 1.1, -2.87], "Se37": [-3.18, 0.05, -0.02], "Se16": [1.49, 2.81, 0.09], "Se5": [1.53, -2.81, 0.0], "Se34": [-1.57, -2.8, -0.05], "Se47": [-1.61, 2.84, 0.02], "Se43": [-0.07, 0.05, 3.48], "O119": [2.04, 0.2, -2.86], "Hf67": [0.44, -0.25, -3.87], "W26": [3.19, 1.94, 1.71], "W41": [-0.04, -3.79, 1.69], "W45": [-3.31, 1.99, 1.64], "O104": [-0.07, -2.28, -3.58]}, "PBEsol's initial-state changes of the near atoms' lines, with no hole, eV": {"W42 4f": -0.89, "W12 4f": -0.91, "W48 4f": -1.14, "Se14 3d": -0.63, "O190 1s": -0.02, "Se37 3d": -0.65, "Se16 3d": -0.57, "Se5 3d": -0.55, "Se34 3d": -0.56, "Se47 3d": -0.58, "Se43 3d": -0.93, "O119 1s": -0.2, "Hf67 4f": -0.16, "W26 4f": -0.52, "W41 4f": -0.55, "W45 4f": -0.6, "O104 1s": -0.19}}], "agreement_of_the_functionals_on_the_changes": {"margin": 0.1, "all methods": {"on_each_atom's_sign": {"agree": 4, "disagree": 0, "too_close_to_tell": 2}, "on_each_pair's_order": {"agree": 14, "disagree": 0, "too_close_to_tell": 1}}, "r²SCAN against HSE06": {"on_each_atom's_sign": {"agree": 4, "disagree": 0, "too_close_to_tell": 2}, "on_each_pair's_order": {"agree": 15, "disagree": 0}, "mean_difference": 0.0233, "mean_absolute_difference_as_percent_of_the_mean_size": 4.9, "mean_absolute_difference_in_changes_between_atoms_as_percent_of_their_mean_size": 6.1}, "PBEsol against HSE06": {"on_each_atom's_sign": {"agree": 4, "disagree": 0, "too_close_to_tell": 2}, "on_each_pair's_order": {"agree": 14, "disagree": 0, "too_close_to_tell": 1}, "mean_difference": 0.06, "mean_absolute_difference_as_percent_of_the_mean_size": 11.5, "mean_absolute_difference_in_changes_between_atoms_as_percent_of_their_mean_size": 13.5}}, "median minutes for one hole on 32 CPUs, with each functional starting from the last one's orbitals": {"PBEsol": 6.7, "r²SCAN": 8.3, "HSE06": 47.7}, "run_times": ["single points of the ground state in VASP, in PBEsol, then r²SCAN, then HSE06, 4 runs (209 to 210 atoms): 3,597 to 6,516 s each on 32 vCPUs (AMD EPYC, Intel Xeon).", "single points with a core hole in VASP, in PBEsol, then r²SCAN, then HSE06, 10 runs (209 to 210 atoms): 2,740 to 8,006 s each on 32 vCPUs (AMD EPYC, Intel Xeon).", "single points with a core hole in VASP, in PBEsol, then r²SCAN, 2 runs (209 atoms): 791 to 1,410 s each on 32 vCPUs (Intel Xeon)."]}